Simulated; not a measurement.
{"formula": "Sc2ZrN3", "space_group": "Immm", "property": "orbital make-up of the electronic states", "method": {"name": "r²SCAN, with Löwdin's projections of the states", "program": "our DFT code", "known_error": "In our tests on 61 crystals, our DFT code and VASP agreed within 0.05 eV on a centre and 1 point on a share nine times in ten, but another choice of orbitals often changes a share by 10 to 60% of itself, and typically moves a centre by 0.1 eV, or by 0.3 for an early metal's d and 0.7 for a metal's p."}, "notes": ["Our DFT code projects the states on free atoms' orbitals, made orthogonal by Löwdin's method, and our own script averages over energy, so counts and shares are approximate.", "A shell's centre is the mean energy of the middle 80% of its filled states, over all its element's atoms, and its marks are the means around their 10% and 90% points. Its count includes its share of the bonds, so a formally empty shell has one too.", "What a shell has below the lowest energy that is counted, as in the 2s bands of N, O and F, is left out, so its count can be short.", "Energies are from the Fermi level, and states are counted down to −12 eV. A shell may have gaps between its marks, so its centre is a mean and needn't be a level. Weight in a distant band can pull a mark far out, and the centre too.", "Densities of states are of both spins, and are converged to about 5%, except beside narrow peaks and in dips. Those at the Fermi level are averaged over about 0.1 eV, so beside a steep edge they take in its tail.", "The rest of the states lies in shells that aren't named, such as most elements' outer s, or in no orbital, as between the atoms. Most metals' empty p shells aren't projected on, so their neighbours' counts and shares take in part of that weight.", "The d shell of Sc is wide enough to take in part of the neighbours' states, so its weight in the filled states and at the Fermi level can be too high."], "structure": {"cell": {"a": 3.202, "b": 4.521, "c": 9.598}, "sites": [["Sc", "4i", 0, 0, 0.3322], ["Zr", "2a", 0, 0, 0], ["N", "2d", 0.5, 0, 0.5], ["N", "4j", 0.5, 0, 0.1659]], "relaxed_in": "r²SCAN", "starting_structure": "a calculated one from the Alexandria database"}, "values": {"filled_shells": {"Sc 3d": {"electrons_per_atom": 1.5, "centre_eV": -4.01, "lower_mark_eV": -5.8, "upper_mark_eV": -1.0}, "Zr 4d": {"electrons_per_atom": 2.3, "centre_eV": -4.47, "lower_mark_eV": -6.1, "upper_mark_eV": -1.1}, "N 2p": {"electrons_per_atom": 4.2, "centre_eV": -4.44, "lower_mark_eV": -5.9, "upper_mark_eV": -3.1}}, "states_at_the_fermi_level_per_eV_per_atom": 0.19, "mean_states_per_eV_per_atom_in_ranges_from_the_fermi_level": {"−1.5 to 0 eV": 0.11, "−0.3 to 0 eV": 0.17, "0 to 0.3 eV": 0.21, "0 to 1.5 eV": 0.29}, "shares_at_the_fermi_level_percent": {"Sc 3d": 45, "Zr 4d": 35, "N 2p": 17, "the rest": 2}, "states_at_the_fermi_level_per_eV_per_atom_of_its_element": {"Sc 3d": 0.26, "Zr 4d": 0.41, "N 2p": 0.067}}, "ground_state": {"method": "r²SCAN", "program": "our DFT code", "energy_above_hull_meV_per_atom": 0, "magnetic_order": "none"}, "notes_on_the_results": {"notes": ["Within 1.5 eV of the Fermi level the density of states, per eV and atom and averaged over about 0.1 eV, is highest (0.42) at the upper end of that range. Within 1.5 eV of the Fermi level it is lowest (0.037) at the lower end of that range."]}, "run_times": {"this_property": ["Our DFT code, r²SCAN single point with density of states (6 atoms, 12×12×12 k-mesh, 22×22×22 k-mesh for the density of states): 19 s on 16 vCPUs (AMD EPYC)."]}}